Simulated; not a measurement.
{"formula": "NdGa2Al2", "space_group": "I4/mmm", "property": "Raman spectrum", "method": {"name": "harmonic modes at Γ, from force constants by perturbation theory in r²SCAN", "program": "Our DFT code, with our own scripts for the modes and their symmetries", "known_error": "In our tests on 8 metals, half of 23 measured Raman lines were met within 2.1%, but three were 13 to 15% off."}, "notes": ["The lines' areas aren't calculated.", "The k-points can move a metal's low modes far: in our tests a denser mesh raised one by half in one metal, and made a large imaginary one real in another.", "Our tests of these vibrations against measurement had no crystal with a partly filled 4f shell in the core.", "The remaining notes are on the crystal's structure and ground state.", "Nd is calculated as trivalent, with its 4f electrons held in the core, so their moment and levels are left out. Its PAW file is pslibrary's, regenerated with an added f projector that was set by agreement with VASP."], "caution": "Some of these results are doubtful; see the notes after them.", "structure": {"cell": {"a": 4.195, "c": 11.138}, "sites": [["Nd", "2a", 0, 0, 0], ["Ga", "4e", 0, 0, 0.3884], ["Al", "4d", 0, 0.5, 0.25]], "relaxed_in": "r²SCAN", "starting_structure": "a calculated one from the Materials Project"}, "values": {"lines_allowed_by_symmetry": 4, "strongest_line_cm-1": null, "strongest_line_percent_of_area": null, "strongest_line_efficiency_1e-9_per_cm_per_sr": null, "total_efficiency_1e-9_per_cm_per_sr": null, "lines": [{"frequency_cm-1": 91, "symmetry": "Eg", "kinetic_energy_and_motion": "Ga 83%, Al 17%"}, {"frequency_cm-1": 226, "symmetry": "A1g", "kinetic_energy_and_motion": "Ga 100%"}, {"frequency_cm-1": 231, "symmetry": "B1g", "kinetic_energy_and_motion": "Al 100%"}, {"frequency_cm-1": 288, "symmetry": "Eg", "kinetic_energy_and_motion": "Al 83%, Ga 17%"}], "optical_modes_by_where_symmetry_allows_them": {"Raman": "A1g + B1g + 2Eg", "infrared": "2A2u + 2Eu"}}, "ground_state": {"method": "r²SCAN", "program": "our DFT code", "energy_above_hull_meV_per_atom": 4, "magnetic_order_without_4f_moments": "none"}, "notes_on_the_results": {"notes": ["In r²SCAN the crystal has no gap, so any laser would be in resonance.", "A separate calculation of its harmonic spectrum, by frozen waves, found no imaginary mode at its own wavevectors."]}, "run_times": {"this_property": ["Our DFT code, r²SCAN DFPT Γ-point phonons with their ground state (5 atoms, 864 k-points): 72 s on 16 vCPUs (Intel Xeon)."]}}